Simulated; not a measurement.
{"formula": "Ti6Pt7Ga16", "space_group": "Fm-3m", "property": "orbital make-up of the electronic states", "method": {"name": "r²SCAN, with Löwdin's projections of the states", "program": "our DFT code", "known_error": "In our tests on 61 crystals, our DFT code and VASP agreed within 0.05 eV on a centre and 1 point on a share nine times in ten, but another choice of orbitals often changes a share by 10 to 60% of itself, and typically moves a centre by 0.1 eV, or by 0.3 for an early metal's d and 0.7 for a metal's p."}, "notes": ["Our DFT code projects the states on free atoms' orbitals, made orthogonal by Löwdin's method, and our own script averages over energy, so counts and shares are approximate.", "A shell's centre is the mean energy of the middle 80% of its filled states, over all its element's atoms, and its marks are the means around their 10% and 90% points. Its count includes its share of the bonds, so a formally empty shell has one too.", "Energies are from the Fermi level, and states are counted down to −12 eV, or −17 for Ti 3d, Ga 4s and Ga 4p. A shell may have gaps between its marks, so its centre is a mean and needn't be a level. Weight in a distant band can pull a mark far out, and the centre too.", "Densities of states are of both spins, and are converged to about 5%, except beside narrow peaks and in dips. Those at the Fermi level are averaged over about 0.1 eV, so beside a steep edge they take in its tail.", "The rest of the states lies in shells that aren't named, such as most elements' outer s, or in no orbital, as between the atoms. Most metals' empty p shells aren't projected on, so their neighbours' counts and shares take in part of that weight.", "These states are calculated without spin–orbit coupling, which would split Pt 5d."], "caution": "The crystal's structure or ground state is in some doubt; see the notes after the results.", "values": {"filled_shells": {"Ti 3d": {"electrons_per_atom": 2.9, "centre_eV": -1.84, "lower_mark_eV": -5.2, "upper_mark_eV": -0.5}, "Pt 5d": {"electrons_per_atom": 8.9, "centre_eV": -4.68, "lower_mark_eV": -6.7, "upper_mark_eV": -2.6}, "Ga 4s": {"electrons_per_atom": 1.1, "centre_eV": -7.68, "lower_mark_eV": -10.8, "upper_mark_eV": -2.6}, "Ga 4p": {"electrons_per_atom": 2.3, "centre_eV": -4.49, "lower_mark_eV": -9.2, "upper_mark_eV": -1.2}}, "states_at_the_fermi_level_per_eV_per_atom": 0.35, "mean_states_per_eV_per_atom_in_ranges_from_the_fermi_level": {"−1.5 to 0 eV": 0.42, "−0.3 to 0 eV": 0.29, "0 to 0.3 eV": 0.4, "0 to 1.5 eV": 0.73}, "shares_at_the_fermi_level_percent": {"Ti 3d": 58, "Ga 4p": 23, "Pt 5d": 11, "Ga 4s": 5, "the rest": 4}, "states_at_the_fermi_level_per_eV_per_atom_of_its_element": {"Ti 3d": 0.99, "Pt 5d": 0.16, "Ga 4s": 0.031, "Ga 4p": 0.14}}, "structure": {"cell": {"a": 12.237}, "sites": [["Ti", "24e", 0.3245, 0, 0], ["Pt", "4a", 0, 0, 0], ["Pt", "24d", 0, 0.25, 0.25], ["Ga", "32f", 0.1217, 0.1217, 0.1217], ["Ga", "32f", 0.3462, 0.3462, 0.3462]], "relaxed_in": "r²SCAN", "starting_structure": "a calculated one from the Materials Project"}, "ground_state": {"method": "r²SCAN", "program": "our DFT code", "energy_above_hull_meV_per_atom": 94, "magnetic_order": "none"}, "notes_on_the_results": {"notes": ["Within 1.5 eV of the Fermi level the density of states, per eV and atom and averaged over about 0.1 eV, is highest (1.13) at +0.60 eV. It stays above half of that from +0.28 to +1.38 eV. Within 1.5 eV of the Fermi level it is lowest (0.12) at −0.60 eV.", "The remaining notes are on the crystal's structure and ground state.", "Started from a learned potential's guess instead, DFT relaxes the crystal into another form, with space group Fm-3m and 15.75 Å³ per atom, which is 5 meV per atom lower, and which the energy above the hull doesn't count."]}, "run_times": {"this_property": ["Our DFT code, r²SCAN single point with density of states (29 atoms, 5×5×5 k-mesh, 10×10×10 k-mesh for the density of states): 48 s on 16 vCPUs (AMD EPYC)."]}}